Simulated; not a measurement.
{"material": "amorphous SiO₂/largely crystalline HfO₂ with an oxide layer of Mo, at 10.9×10¹⁴ cations/cm²", "family": "thinner and thicker dipole layers between amorphous silica and largely crystalline hafnia", "design": {"dopant": "Mo", "codopant": null, "share": 50, "cations": 12}, "added_cations_1e14_per_cm2": {"Mo": 10.88}, "method": "Learned potentials made this structure. NEP89 quenched the two films, and PET-MAD relaxed them, and then, with every mass set to 25 u, melted the middle of the stack at 5000 K, held it at 3200 K for 4.5 ps, cooled it to 1400 K in 9 ps and then to 100 K, and relaxed it. r²SCAN at 500 eV (PAW, Γ point, dipole correction) then relaxed it for up to 12 steps, towards 0.12 eV/Å. Atoms tagged 0 stayed where the potentials put them, and those tagged 2 moved as one body. The undoped stacks' and crystalline oxides' values were calculated beforehand in the DFT code, with the same PAW files. A threshold shift is the vacuum step of a blank, which is the same stack with a layer of HfO₂, less this stack's. The blank's layer has as many cations as this one. What HSE06 adds to the blank is taken from a blank with eight. No cell was tested for whether bonds still join the silica to the hafnia.", "check_against_measurements": "At this dose the method failed its check. With La, Al and Y, mean shifts from the blank were 0.37 V off, where predicting no shift gives 0.29, though the three came out in the measured order. From the stack with no layer, which wasn't the check's zero, they were 0.20 V off. The measured values were interpolated or scaled from other doses, and the other elements and quantities are unchecked at this one. No measured shift was compared for Mo.", "limits": "There is no silicon channel, gate metal or fixed charge, and the layer was put at the interface by hand. The potentials have no explicit long-range electrostatics. PET-MAD's energies favour large dipoles more than r²SCAN's do, so it probably exaggerates differences between layers. The slab's free faces can set its gap. The melt's height is fixed by an assumed volume for each oxide, which the added thickness mostly repeats.", "note": "This is one small glass. Its step scatters from glass to glass by 0.6 to 1.2 V, depending on the layer, so only the mean of many is a prediction. A state's shares are as the DFT code divides it among the atoms, and another division would give other shares.", "zero_of_the_shifts": "The blank only adds HfO₂ to HfO₂, which should shift nothing, yet its vacuum step lies 0.41 ± 0.05 V from that of the stack with no layer, for an unknown cause. So the zero of these shifts is unsure by about that much, and those from the blank were mostly more negative than the measured ones.", "threshold_shift_of_all_cells_V": {"mean": -0.455, "standard_error": 0.092, "cells": 126, "mean_from_the_stack_with_no_layer": -0.041}, "r2SCAN": {"vacuum_step_hafnia_less_silica_eV": -0.633, "slab_gap_eV": 2.154, "highest_filled_state_shares": {"O": 0.95, "Si": 0.0, "Hf": 0.05, "Mo": 0.0}, "lowest_empty_state_shares": {"O": 0.36, "Si": 0.02, "Hf": 0.0, "Mo": 0.61}, "threshold_shift_V": -0.918, "largest_force_left_eV_per_angstrom": 0.144, "dopants": {"Mo": {"effective_coordination_number": 3.87, "oxygen_bond_angstrom": 1.792, "share_of_its_oxygens_on_Si": 0.19, "share_of_its_oxygens_on_Hf": 0.21}}, "Si_O_Si_bridges": 44, "oxygens_on_one_Si": 8, "O_O_bonds": 0}, "structure_from_the_learned_potentials": {"cell_angstrom": [10.5, 10.5, 33.0], "elements": "O Si Si O O O Si O O O O Si O Si Si O Si Si O O O Si Si O O O O O O O O O Si O O O Si Si O O O Si O O O O Si O Si O Si O O O O Si O O Si Si O O Si Si O O Si O Si O O O Hf O O Hf O O Hf O O O Hf Hf Hf O O Hf O O Hf O O Hf O O O Hf O O O O O O Hf Hf O O O O O O O O O O O Hf Hf O O O O O O Hf Hf O O Hf O O Hf Hf Hf O O O O Hf O Hf Hf Hf O O Mo O O O Mo O Mo O O O O O O O O O Mo O O O Mo O O Mo O Mo O O O Mo O O O O O Mo Mo O O O O Mo O O O Mo", "tags": "110111100111101011111011101101111001010000000011000001100111110010010000122122112221122122111222111111122111211212221221112122122211222221111221111111111111111111111111111111111111111111111111", "positions_angstrom": [[1.507, 2.568, 9.637], [2.245, 8.57, 9.332], [0.545, 3.571, 8.851], [2.297, 4.006, 11.74], [9.347, 5.326, 12.118], [8.619, 6.782, 14.094], [6.061, 4.116, 11.829], [4.433, 6.752, 5.264], [5.133, 9.379, 5.76], [7.295, 9.979, 9.754], [4.836, 5.503, 9.445], [9.76, 5.641, 10.631], [0.578, 2.101, 12.169], [8.955, 9.348, 6.9], [8.675, 2.592, 14.504], [5.259, 4.156, 5.32], [1.333, 7.442, 11.708], [9.793, 1.126, 12.196], [0.396, 7.766, 12.995], [7.014, 4.834, 12.926], [0.592, 6.48, 10.677], [8.358, 6.497, 8.154], [3.861, 0.259, 10.678], [9.042, 4.166, 14.459], [4.696, 4.958, 11.964], [4.256, 7.725, 7.701], [8.736, 6.487, 9.715], [10.141, 4.25, 9.969], [6.817, 6.023, 8.077], [9.196, 2.787, 18.009], [10.014, 10.222, 12.967], [3.775, 1.474, 14.166], [6.281, 0.666, 9.2], [9.848, 2.943, 7.876], [9.446, 10.3, 8.114], [4.485, 10.083, 12.028], [4.066, 5.213, 5.698], [3.192, 5.173, 12.443], [5.896, 3.523, 7.73], [5.955, 1.586, 5.804], [10.474, 4.151, 5.587], [6.244, 3.152, 6.184], [1.408, 8.662, 7.937], [2.59, 8.597, 5.696], [10.284, 9.016, 5.975], [8.441, 7.936, 7.474], [8.465, 5.3, 13.45], [9.478, 0.829, 10.625], [6.064, 0.06, 6.418], [7.864, 3.404, 5.998], [1.165, 8.214, 6.404], [2.559, 4.74, 5.25], [1.379, 4.453, 7.753], [7.567, 1.64, 8.867], [2.901, 1.374, 11.335], [1.242, 4.994, 6.202], [0.971, 6.608, 6.233], [2.725, 6.996, 9.401], [1.812, 2.548, 11.246], [8.603, 0.43, 9.353], [5.111, 1.167, 10.154], [6.671, 4.157, 10.275], [9.262, 3.897, 6.662], [3.867, 6.323, 8.491], [3.334, 9.787, 9.499], [5.434, 0.229, 7.918], [4.122, 8.143, 6.103], [1.516, 8.773, 10.788], [6.134, 4.733, 8.791], [9.126, 5.378, 7.304], [7.634, 10.082, 6.261], [3.843, 5.244, 7.297], [3.798, 2.291, 22.27], [5.483, 7.66, 25.933], [5.482, 10.384, 25.74], [0.181, 2.228, 22.409], [8.983, 7.66, 25.932], [7.235, 5.174, 27.695], [0.199, 7.582, 22.517], [8.97, 3.522, 22.016], [8.985, 10.383, 25.74], [0.232, 2.733, 27.744], [8.983, 3.881, 27.321], [8.987, 4.86, 23.595], [7.22, 2.311, 22.352], [3.732, 5.174, 27.695], [8.981, 2.409, 25.932], [3.718, 7.494, 22.355], [3.732, 7.982, 27.747], [7.232, 2.732, 27.75], [8.961, 10.12, 23.652], [0.244, 0.998, 24.103], [0.07, 2.313, 20.315], [8.984, 9.13, 27.323], [0.234, 7.982, 27.746], [0.234, 10.425, 27.697], [1.89, 3.668, 21.825], [1.98, 4.916, 23.628], [7.297, 6.278, 24.017], [2.64, 0.822, 17.573], [7.245, 3.754, 23.845], [7.118, 8.993, 23.781], [0.262, 9.013, 23.96], [0.232, 5.175, 27.695], [1.984, 3.88, 27.321], [7.29, 7.533, 22.348], [3.669, 3.743, 23.713], [5.461, 6.377, 22.182], [7.233, 10.423, 27.697], [1.992, 6.345, 22.209], [5.343, 1.584, 17.515], [8.985, 5.134, 25.737], [3.771, 1.03, 24.055], [1.984, 10.383, 25.74], [5.484, 5.134, 25.739], [5.484, 2.409, 25.934], [7.174, 1.033, 24.065], [5.484, 3.881, 27.322], [7.232, 6.545, 26.221], [0.205, 7.52, 20.29], [1.893, 3.099, 18.401], [0.2, 6.256, 24.095], [1.984, 2.408, 25.932], [9.003, 8.714, 22.185], [3.733, 2.733, 27.748], [3.733, 1.294, 26.223], [5.483, 4.885, 23.581], [7.234, 7.982, 27.749], [1.982, 5.134, 25.738], [1.983, 9.13, 27.322], [1.866, 3.387, 15.689], [2.532, 5.916, 16.675], [0.232, 6.544, 26.22], [5.484, 9.13, 27.323], [0.232, 1.294, 26.222], [1.983, 7.66, 25.93], [3.733, 10.424, 27.698], [9.047, 6.219, 22.051], [3.729, 6.25, 24.094], [1.971, 10.192, 23.606], [3.779, 9.01, 23.658], [7.232, 1.294, 26.223], [3.732, 6.545, 26.221], [5.485, 10.214, 23.594], [8.731, 9.275, 15.07], [6.922, 9.943, 19.542], [3.602, 1.92, 18.369], [0.129, 4.848, 19.779], [3.755, 8.441, 15.707], [5.785, 2.58, 12.353], [3.909, 7.404, 17.015], [5.467, 1.032, 22.076], [1.775, 4.047, 19.908], [8.639, 1.971, 12.991], [9.698, 1.652, 15.357], [3.425, 2.503, 20.174], [5.036, 6.223, 16.506], [3.073, 5.093, 14.053], [1.802, 8.824, 21.985], [3.556, 8.149, 20.385], [1.985, 1.137, 22.215], [6.711, 4.124, 17.444], [9.227, 8.508, 13.458], [2.266, 7.972, 18.184], [8.089, 8.59, 12.243], [4.342, 0.258, 19.495], [3.135, 4.46, 15.787], [9.244, 6.851, 18.047], [0.268, 3.736, 23.808], [5.374, 9.372, 19.778], [7.237, 2.454, 15.272], [1.79, 8.494, 19.821], [5.059, 8.307, 18.287], [7.618, 2.223, 20.211], [1.435, 10.111, 19.666], [9.052, 6.449, 19.661], [2.87, 5.313, 19.683], [2.68, 6.684, 12.158], [8.98, 1.019, 22.251], [7.808, 0.385, 17.249], [4.032, 3.532, 17.337], [9.041, 3.115, 19.655], [5.054, 1.021, 13.162], [8.168, 4.854, 19.645], [7.663, 7.416, 20.204], [5.516, 3.523, 22.038], [6.191, 0.277, 14.156], [5.933, 3.01, 16.48], [4.945, 3.811, 15.169], [5.611, 8.861, 21.665], [10.405, 10.055, 17.34], [9.183, 0.113, 16.326]]}, "structure_after_r2SCAN": {"cell_angstrom": [10.5, 10.5, 33.0], "elements": "O Si Si O O O Si O O O O Si O Si Si O Si Si O O O Si Si O O O O O O O O O Si O O O Si Si O O O Si O O O O Si O Si O Si O O O O Si O O Si Si O O Si Si O O Si O Si O O O Hf O O Hf O O Hf O O O Hf Hf Hf O O Hf O O Hf O O Hf O O O Hf O O O O O O Hf Hf O O O O O O O O O O O Hf Hf O O O O O O Hf Hf O O Hf O O Hf Hf Hf O O O O Hf O Hf Hf Hf O O Mo O O O Mo O Mo O O O O O O O O O Mo O O O Mo O O Mo O Mo O O O Mo O O O O O Mo Mo O O O O Mo O O O Mo", "tags": "110111100111101011111011101101111001010000000011000001100111110010010000122122112221122122111222111111122111211212221221112122122211222221111221111111111111111111111111111111111111111111111111", "positions_angstrom": [[1.498, 2.564, 9.647], [2.232, 8.556, 9.345], [0.545, 3.571, 8.851], [2.19, 3.995, 11.796], [9.294, 5.219, 12.118], [8.675, 6.702, 14.116], [6.067, 4.065, 11.828], [4.433, 6.752, 5.264], [5.133, 9.379, 5.76], [7.297, 9.883, 9.717], [4.839, 5.512, 9.447], [9.738, 5.606, 10.655], [0.591, 1.998, 12.169], [8.955, 9.348, 6.9], [8.612, 2.497, 14.497], [5.259, 4.156, 5.32], [1.367, 7.392, 11.738], [9.799, 1.04, 12.222], [0.486, 7.718, 13.066], [6.945, 4.884, 12.917], [0.583, 6.419, 10.759], [8.358, 6.497, 8.154], [3.86, 0.237, 10.762], [8.913, 4.084, 14.484], [4.625, 4.763, 11.95], [4.256, 7.725, 7.701], [8.758, 6.481, 9.712], [10.127, 4.235, 9.959], [6.817, 6.023, 8.077], [9.21, 2.702, 18.14], [10.027, 10.165, 13.03], [4.582, 1.133, 14.573], [6.287, 0.592, 9.219], [9.848, 2.943, 7.876], [9.446, 10.3, 8.114], [4.456, 10.062, 12.121], [4.066, 5.213, 5.698], [3.164, 5.112, 12.476], [5.896, 3.523, 7.73], [5.955, 1.586, 5.804], [10.474, 4.151, 5.587], [6.244, 3.152, 6.184], [1.408, 8.662, 7.937], [2.59, 8.597, 5.696], [10.284, 9.016, 5.975], [8.441, 7.936, 7.474], [8.421, 5.242, 13.46], [9.474, 0.707, 10.661], [6.064, 0.06, 6.418], [7.864, 3.404, 5.998], [1.165, 8.214, 6.404], [2.559, 4.74, 5.25], [1.379, 4.453, 7.753], [7.564, 1.592, 8.937], [2.936, 1.407, 11.355], [1.242, 4.994, 6.202], [0.971, 6.608, 6.233], [2.7, 6.977, 9.379], [1.792, 2.527, 11.258], [8.6, 0.366, 9.377], [5.157, 1.07, 10.228], [6.664, 4.141, 10.271], [9.262, 3.897, 6.662], [3.867, 6.323, 8.491], [3.323, 9.766, 9.575], [5.434, 0.229, 7.918], [4.122, 8.143, 6.103], [1.489, 8.718, 10.8], [6.134, 4.733, 8.791], [9.126, 5.378, 7.304], [7.634, 10.082, 6.261], [3.843, 5.244, 7.297], [3.863, 2.174, 22.405], [5.529, 7.526, 26.072], [5.527, 10.249, 25.879], [0.225, 2.128, 22.538], [9.028, 7.526, 26.071], [7.28, 5.04, 27.834], [0.226, 7.476, 22.664], [9.025, 3.42, 22.155], [9.031, 10.249, 25.879], [0.278, 2.599, 27.884], [9.028, 3.747, 27.46], [9.035, 4.745, 23.736], [7.277, 2.198, 22.495], [3.777, 5.04, 27.834], [9.026, 2.275, 26.071], [3.798, 7.373, 22.476], [3.777, 7.848, 27.886], [7.278, 2.598, 27.889], [9.002, 10.01, 23.794], [0.29, 0.879, 24.225], [0.125, 2.227, 20.435], [9.03, 8.996, 27.462], [0.279, 7.848, 27.885], [0.279, 10.29, 27.836], [1.9, 3.604, 21.933], [2.022, 4.822, 23.764], [7.338, 6.152, 24.145], [2.902, 0.754, 17.637], [7.299, 3.628, 23.994], [7.146, 8.866, 23.921], [0.31, 8.888, 24.115], [0.277, 5.04, 27.834], [2.029, 3.746, 27.46], [7.337, 7.423, 22.484], [3.699, 3.63, 23.829], [5.512, 6.258, 22.312], [7.278, 10.289, 27.836], [2.047, 6.283, 22.357], [5.522, 1.698, 17.77], [9.03, 5.0, 25.876], [3.814, 0.909, 24.188], [2.029, 10.249, 25.879], [5.529, 5.0, 25.878], [5.529, 2.275, 26.073], [7.227, 0.905, 24.198], [5.529, 3.746, 27.461], [7.278, 6.411, 26.36], [0.204, 7.415, 20.431], [2.014, 2.99, 18.511], [0.244, 6.134, 24.227], [2.029, 2.274, 26.071], [9.036, 8.613, 22.335], [3.778, 2.599, 27.886], [3.778, 1.16, 26.362], [5.535, 4.765, 23.724], [7.279, 7.848, 27.888], [2.027, 5.0, 25.877], [2.029, 8.996, 27.461], [1.962, 3.288, 15.734], [2.454, 5.836, 16.755], [0.277, 6.41, 26.359], [5.529, 8.996, 27.462], [0.277, 1.16, 26.361], [2.028, 7.526, 26.069], [3.778, 10.29, 27.837], [9.091, 6.11, 22.186], [3.787, 6.132, 24.222], [2.003, 10.093, 23.738], [3.803, 8.899, 23.75], [7.277, 1.16, 26.362], [3.778, 6.411, 26.36], [5.526, 10.098, 23.741], [8.825, 9.137, 15.131], [6.93, 9.795, 19.6], [3.733, 1.911, 18.497], [0.171, 4.737, 19.882], [3.608, 8.418, 15.872], [5.919, 2.512, 12.356], [3.827, 7.356, 17.146], [5.52, 0.918, 22.223], [1.814, 3.948, 20.034], [8.662, 1.939, 12.964], [9.669, 1.617, 15.36], [3.527, 2.476, 20.31], [4.915, 6.16, 16.562], [3.036, 5.09, 14.088], [1.748, 8.786, 22.065], [3.568, 8.119, 20.546], [2.04, 1.053, 22.346], [6.857, 4.14, 17.183], [9.292, 8.413, 13.478], [2.249, 7.808, 18.383], [8.243, 8.425, 12.182], [4.393, 0.211, 19.659], [3.152, 4.45, 15.833], [9.272, 6.746, 18.187], [0.327, 3.617, 23.95], [5.374, 9.279, 19.907], [7.148, 2.243, 15.187], [1.779, 8.434, 19.994], [4.99, 8.23, 18.402], [7.666, 2.106, 20.358], [1.424, 10.033, 19.702], [9.089, 6.349, 19.8], [2.885, 5.232, 19.829], [2.736, 6.641, 12.132], [9.035, 0.911, 22.389], [8.025, 0.214, 17.372], [4.107, 3.492, 17.36], [9.076, 3.013, 19.788], [5.44, 0.851, 13.14], [8.208, 4.737, 19.769], [7.692, 7.302, 20.341], [5.577, 3.416, 22.187], [6.813, -0.017, 13.58], [5.935, 2.974, 16.446], [4.94, 3.826, 15.17], [5.66, 8.754, 21.78], [10.652, 10.036, 17.217], [9.318, 0.023, 16.319]]}, "run_times": ["melt and quench of 2 cells with the learned potential PET-MAD, 64 runs (192 atoms): 2,609 to 7,186 s each on 4 vCPUs (AMD EPYC, Intel Xeon).", "r²SCAN relaxation, 127 runs (192 atoms): 134 to 1,825 s each on 16 vCPUs (AMD EPYC, Intel Xeon).", "HSE06 single point, 4 runs (192 atoms): 673 to 874 s each on 16 vCPUs (AMD EPYC)."]}